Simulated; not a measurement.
{"formula": "CaAu3", "space_group": "Pmmn", "property": "plasma frequency and Fermi velocity", "method": {"name": "r²SCAN", "program": "The DFT code and BoltzTraP2 26.3.1", "known_error": "In our tests on 28 metals, its plasma frequencies missed the measured ones by 13% in the median and were mostly too high, most of all in the magnets Fe and FeSn, at 1.7 and 2.6 times the measured."}, "notes": ["BoltzTraP2 interpolated the bands from 1512 irreducible k-points. The sums over the Fermi surface are at 300 K, without spin–orbit coupling. The plasma frequency is Drude's, unscreened. All electrons are taken to have one mean free path λ, which isn't calculated. Correlations that make electrons heavier are left out."], "caution": "The crystal's structure or ground state is in some doubt; see the notes after the results.", "values": {"plasma_frequency_eV": 5.99, "rms_fermi_velocity_1e5_m_per_s": 9.33, "resistivity_times_mean_free_path_1e-16_ohm_m2": 13.7, "lowest_plasma_frequency_eV": 5.73, "highest_plasma_frequency_eV": 6.18, "resistivity_times_mean_free_path_along_best_axis_1e-16_ohm_m2": 13.1, "resistivity_times_mean_free_path_along_worst_axis_1e-16_ohm_m2": 14.3}, "structure": {"origin_choice": 2, "cell": {"a": 5.024, "b": 5.918, "c": 5.306}, "sites": [["Ca", "2a", 0.25, 0.25, 0.1588], ["Au", "2b", 0.25, 0.75, 0.1839], ["Au", "4e", 0.25, 0.5023, 0.6661]], "relaxed_in": "r²SCAN", "starting_structure": "a calculated one from the Alexandria database"}, "ground_state": {"method": "r²SCAN", "program": "dft", "energy_above_hull_meV_per_atom": 32, "magnetic_order": "none"}, "notes_on_the_results": {"notes": ["The plasma frequency is 6.18 eV along a, 6.04 along b and 5.73 along c, with a root mean square of 5.99. On their own k-mesh, these sums have 0.31 states per eV and atom at the Fermi level.", "The resistivity times λ is 13.1 × 10⁻¹⁶ Ω m² along a, 13.8 along b and 14.3 along c, with a harmonic mean of 13.7.", "The remaining notes are on the crystal's structure and ground state.", "Learned potentials relaxed some other structures of this formula and put them higher, and DFT didn't calculate them, so one may still be lower."]}, "run_times": {"this_property": ["r²SCAN single point with band energies (8 atoms, 300 k-points, bands at 96 k-points): 21 s on 4 vCPUs (AMD EPYC).", "r²SCAN single point with band energies, 7 runs (8 atoms, 300 k-points): from 9 s (bands at 225 k-points) to 23 s (bands at 320 k-points) on 16 vCPUs, summing to 95 s.", "BoltzTraP2, band interpolation and Boltzmann transport, 4 runs (8 atoms, 5 bands): from 15 s (546 irreducible k-points) to 31 s (1,512 irreducible k-points) on 4 vCPUs (AMD EPYC), summing to 80 s.", "Together these used 32 vCPU-minutes."]}}